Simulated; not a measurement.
{"title": "The resistivity that dilute N adds to Al3Zr", "method": "Plane-wave PAW DFT in our DFT code, at 570 eV with a Fermi–Dirac smearing of 0.1 eV. In a small cell of 72 sites, r²SCAN relaxed each defect from one or more shaken starts with no symmetry, and the lowest end was searched for lower electronic and magnetic states in each functional but LAK, which is run without spin, and only where r²SCAN finds no moment. A moment that gains under 0.01 eV is dropped. That form, and up to two within 0.2 eV of it, were then relaxed with their symmetry held in a large cell of 200 sites at the crystal's own lattice, which chose between them. The resistivity is that of a lone defect in the infinite metal, to all orders in the large cell's self-consistent potential (on 3×3×3 k-points), and is averaged over its equivalent sites and orientations. One at.% is one defect for each 100 of the crystal's atoms. At the Al site 4d, a separate search in that small cell began with the guest in holes beside the empty site, or in the place of an unlike neighbour that had moved onto it. A few of its lowest new ends were further starts, and were ranked in the large cell too. One is taken if it's lower by about 0.02 eV or more. PBEsol, RPBE and LAK take the same structure, scaled to their own volume of the crystal. It's the cold, dilute limit, with no phonons, clusters or Kondo effect, and with no spin–orbit coupling unless that is named.", "our tests": "In our r²SCAN tests on about ten symmetric defects in six good metals, a denser mesh or a smearing of 0.04 eV changed the resistivity by at most 2%, and a cell of half the size by at most 4% (or 5% for one very weak scatterer). On 28 impurities' places, about twice as many fresh starts of the same kinds found nothing lower by more than about 0.01 eV, but other kinds of start often did. The functionals' spread is no bound on the error. Every guest between the sites also had a separate search, which began with it in a host atom's place. That found a lower form for about one in twelve, all in compounds, and their records give that form or tell of it. About half of all the guests between the sites also had a wider search in VASP, which led to a form lower than ours for about 4% of them, so some of the rest probably have one too. Where H, B, C, N, O, F, P, S, Cl or Ar stands for a host atom, it was also searched from farther off that site. That found a lower form or pair at about one site in five, as their records say. Other guests had that search only in a few roomy hosts. About 600 of the searched sites also had a wider search in VASP, which led to a still lower form or pair at about 4% of them, so some of the rest probably have one too.", "lab check": "This method passed its lab check on elemental metals. The main method differed from the measured residual resistivities of 67 solutes and vacancies, in 12 elemental metals, by 30% on average, where our limit for passing is 35%. The 6 vacancies were off by a factor of 1.6 on average (5 too high), and the 12 solutes in cobalt by a factor of 1.6 on average (11 too low). The worst was a magnetic solute, too low by a factor of 4.9 in r²SCAN, but within a quarter in three other functionals. The main method differed from 6 less certain values, among them Ru's only two, by a factor of 2.3 on average. We found no measurement for Rh, Ir or a compound.", "host": {"formula": "Al3Zr", "structure": "D023", "space group": "I4/mmm (139)", "a, b and c in r²SCAN, Å": [4.002, 4.002, 17.221]}, "defects": [{"defect": "N between the sites", "the added resistivity in the dilute limit, in µΩ·cm per at.%, as a mean over directions": {"r²SCAN": 22.8, "PBEsol": 22.6, "RPBE": 22.5, "LAK": 21.9}, "the methods' range, as % of their mean": 4, "that resistivity along each axis, in r²SCAN": {"a": 14.3, "c": 39.8}, "that resistivity from the small cell, in r²SCAN": {"relaxed": 23.1}, "the relaxed defect, in r²SCAN": {"nearest atoms' distances from it, Å (and those of their sites in the perfect crystal)": ["4 Al at 2.00 (2.00)", "2 Zr at 2.20 (2.04)"], "largest move of a host atom, Å": 0.16, "swelling of the crystal at a fixed number of sites, Å³, from the stress": 5.3, "Bader charge, e": -2.75, "host atoms' median Bader charges, e": {"Zr": 0.82}}, "search": {"starts": 11, "of which ended in this form": 2, "next lowest ends, in r²SCAN": [{"eV higher, in the large cell": 0.01, "nearest atoms": {"Al": 3, "Zr": 2}, "shortest distance, Å": 1.89}, {"eV higher, in the large cell": 0.03, "nearest atoms": {"Al": 5, "Zr": 1}, "shortest distance, Å": 2.03}, {"eV higher, in the small cell": 0.16, "nearest atoms": {"Al": 3}, "shortest distance, Å": 1.82}]}, "doubts": ["Some of these results are doubtful; see the notes after them."], "notes_on_the_results": {"doubts": ["Another form lies within 0.04 eV, and may be the real one."]}}, {"defect": "N bound to a vacancy on the Zr site", "the added resistivity in the dilute limit, in µΩ·cm per at.%, as a mean over directions": {"r²SCAN": 46.5, "PBEsol": 44.8, "RPBE": 45.3, "LAK": 46.7}, "the methods' range, as % of their mean": 4, "that resistivity along each axis, in r²SCAN": {"a": 34.6, "c": 70.5}, "that resistivity from the small cell, in r²SCAN": {"relaxed": 46.6, "with the host's atoms left on their sites": 44.3}, "the relaxed defect, in r²SCAN": {"nearest atoms' distances from it, Å (and those of their sites in the perfect crystal)": ["4 Al at 1.94 (2.01)", "1 Zr at 2.31 (2.18)"], "largest move of a host atom, Å": 0.12, "distance from the site's middle, Å": 1.91, "swelling of the crystal at a fixed number of sites, Å³, from the stress": -3.9, "Bader charge, e": -2.74, "host atoms' median Bader charges, e": {"Zr": 0.82}}, "search": {"starts": 11, "of which ended in this form": 1, "next lowest ends, in r²SCAN": [{"eV higher, in the large cell": 0.03, "nearest atoms": {"Al": 4, "Zr": 1}, "shortest distance, Å": 1.92}, {"eV higher, in the small cell": 1.15, "nearest atoms": {"Al": 4}, "shortest distance, Å": 1.94}, {"eV higher, in the small cell": 1.63, "nearest atoms": {"Al": 5}, "shortest distance, Å": 1.9}]}, "doubts": ["Some of these results are doubtful; see the notes after them."], "notes_on_the_results": {"doubts": ["Another form lies within 0.04 eV, and may be the real one."]}}, {"defect": "N bound to a vacancy on the Al site 4c", "the added resistivity in the dilute limit, in µΩ·cm per at.%, as a mean over directions": {"r²SCAN": 28.2, "PBEsol": 26.2, "RPBE": 27.2, "LAK": 29.2}, "the methods' range, as % of their mean": 11, "that resistivity along each axis, in r²SCAN": {"a": 16.8, "c": 50.9}, "that resistivity from the small cell, in r²SCAN": {"relaxed": 28.6, "with the host's atoms left on their sites": 31.8}, "the relaxed defect, in r²SCAN": {"nearest atoms' distances from it, Å (and those of their sites in the perfect crystal)": ["2 Al at 1.93 (2.00)", "1 Al at 1.94 (1.90)", "2 Zr at 2.17 (2.05)"], "largest move of a host atom, Å": 0.21, "distance from the site's middle, Å": 2.1, "swelling of the crystal at a fixed number of sites, Å³, from the stress": 2.1, "Bader charge, e": -2.46, "host atoms' median Bader charges, e": {"Zr": 0.82}}, "search": {"starts": 10, "of which ended in this form": 1, "next lowest ends, in r²SCAN": [{"eV higher, in the small cell": 0.99, "nearest atoms": {"Al": 3, "Zr": 2}, "shortest distance, Å": 1.89}, {"eV higher, in the small cell": 2.51, "nearest atoms": {"Al": 3, "Zr": 3}, "shortest distance, Å": 1.99}]}}, {"defect": "N in a hole 2.3 Å from a vacancy on the Al site 4d", "the added resistivity in the dilute limit, in µΩ·cm per at.%, as a mean over directions": {"r²SCAN": 36.6, "PBEsol": 35.3, "RPBE": 36.9, "LAK": 38.0}, "the methods' range, as % of their mean": 7, "that resistivity along each axis, in r²SCAN": {"a": 28.0, "c": 54.0}, "that resistivity from the small cell, in r²SCAN": {"relaxed": 36.0, "with the host's atoms left on their sites": 42.7}, "the relaxed defect, in r²SCAN": {"nearest atoms' distances from it, Å (and those of their sites in the perfect crystal)": ["2 Al at 1.95 (2.01)", "1 Al at 1.98 (2.02)", "2 Zr at 2.16 (2.00)"], "largest move of a host atom, Å": 0.37, "distance from the site's middle, Å": 2.28, "swelling of the crystal at a fixed number of sites, Å³, from the stress": 5.2, "Bader charge, e": -2.42, "host atoms' median Bader charges, e": {"Zr": 0.82}}, "search": {"starts": 11, "of which ended in this form": 1, "next lowest ends, in r²SCAN": [{"eV higher, in the large cell": 0.49, "nearest atoms": {"Al": 4, "Zr": 1}, "shortest distance, Å": 1.95}, {"eV higher, in the small cell": 1.22, "nearest atoms": {"Al": 3}, "shortest distance, Å": 1.85}, {"eV higher, in the small cell": 1.3, "nearest atoms": {"Al": 2, "Zr": 1}, "shortest distance, Å": 1.86}]}}, {"defect": "N bound to a vacancy on the Al site 4e", "the added resistivity in the dilute limit, in µΩ·cm per at.%, as a mean over directions": {"r²SCAN": 38.3, "PBEsol": 36.8, "RPBE": 38.4, "LAK": 39.4}, "the methods' range, as % of their mean": 7, "that resistivity along each axis, in r²SCAN": {"a": 27.8, "c": 59.3}, "that resistivity from the small cell, in r²SCAN": {"relaxed": 37.5, "with the host's atoms left on their sites": 35.0}, "the relaxed defect, in r²SCAN": {"nearest atoms' distances from it, Å (and those of their sites in the perfect crystal)": ["1 Al at 1.94 (1.89)", "1 Al at 2.04 (2.18)", "1 Al at 2.05 (2.13)", "2 Zr at 2.12 (2.01)"], "largest move of a host atom, Å": 0.19, "distance from the site's middle, Å": 2.11, "swelling of the crystal at a fixed number of sites, Å³, from the stress": 3.5, "Bader charge, e": -2.38, "host atoms' median Bader charges, e": {"Zr": 0.82}}, "search": {"starts": 10, "of which ended in this form": 2, "next lowest ends, in r²SCAN": [{"eV higher, in the small cell": 0.74, "nearest atoms": {"Al": 3}, "shortest distance, Å": 1.81}, {"eV higher, in the small cell": 0.8, "nearest atoms": {"Al": 3, "Zr": 2}, "shortest distance, Å": 1.9}, {"eV higher, in the small cell": 0.93, "nearest atoms": {"Al": 3, "Zr": 3}, "shortest distance, Å": 1.93}]}}], "where it sits": {"about": "Each place's energy over the lowest one's, in eV, with any host atom that it replaces returned to the crystal. Vibrations are left out, and this doesn't say how much dissolves. The energies depend on the host's chemical potentials, and are given at the two outer bounds, where one of its own point defects costs nothing. A compound that forms a second phase first can stop an eV or more short of either. A functional is left out if those defects lack it, or if in it they would form by themselves. A place that is lowest at both bounds is lowest at any composition, and otherwise these don't settle it.", "at the bound that is rich in Al": {"between the sites": {"r²SCAN": 0.81, "PBEsol": 0.58, "RPBE": 0.73}, "bound to a vacancy on the Zr site": {"r²SCAN": 0.0, "PBEsol": 0.0, "RPBE": 0.0}, "bound to a vacancy on the Al site 4c": {"r²SCAN": 1.94, "PBEsol": 1.78, "RPBE": 1.68}, "in a hole 2.3 Å from a vacancy on the Al site 4d": {"r²SCAN": 2.27, "PBEsol": 2.11, "RPBE": 1.96}, "bound to a vacancy on the Al site 4e": {"r²SCAN": 1.99, "PBEsol": 1.81, "RPBE": 1.67}}, "at the bound that is rich in Zr": {"between the sites": {"r²SCAN": 0.0, "PBEsol": 0.0, "RPBE": 0.0}, "bound to a vacancy on the Zr site": {"r²SCAN": 2.0, "PBEsol": 2.02, "RPBE": 1.72}, "bound to a vacancy on the Al site 4c": {"r²SCAN": 0.2, "PBEsol": 0.34, "RPBE": 0.14}, "in a hole 2.3 Å from a vacancy on the Al site 4d": {"r²SCAN": 0.53, "PBEsol": 0.66, "RPBE": 0.42}, "bound to a vacancy on the Al site 4e": {"r²SCAN": 0.25, "PBEsol": 0.37, "RPBE": 0.13}}, "halfway between those": {"between the sites": {"r²SCAN": 0.0, "PBEsol": 0.0, "RPBE": 0.0}, "bound to a vacancy on the Zr site": {"r²SCAN": 0.6, "PBEsol": 0.72, "RPBE": 0.5}, "bound to a vacancy on the Al site 4c": {"r²SCAN": 0.67, "PBEsol": 0.77, "RPBE": 0.54}, "in a hole 2.3 Å from a vacancy on the Al site 4d": {"r²SCAN": 1.0, "PBEsol": 1.1, "RPBE": 0.83}, "bound to a vacancy on the Al site 4e": {"r²SCAN": 0.72, "PBEsol": 0.81, "RPBE": 0.54}}}, "series": ["The resistivity of N between the sites in conductors for wiring", "The resistivity of foreign atoms between the sites of Al3Zr", "The resistivity of N in place of an atom in conductors for wiring", "The resistivity of foreign atoms on the Zr site of Al3Zr", "The resistivity of foreign atoms on the Al site 4c of Al3Zr", "The resistivity of foreign atoms on the Al site 4d of Al3Zr", "The resistivity of foreign atoms on the Al site 4e of Al3Zr"], "structures, in r²SCAN": {"crystal": {"primitive vectors, Å": [[0.0, -4.0022, 0.0], [-4.0022, 0.0, 0.0], [2.0011, -2.0011, -8.6106]], "atoms, Å": ["Zr -2.0011 -2.0011 -6.5657", "Zr 0 -4.0022 -2.0449", "Al -2.0011 0 0", "Al 0 -2.0011 0", "Al 0 -2.0011 -4.3053", "Al -2.0011 -4.0022 -4.3053", "Al -2.0011 -2.0011 -2.1613", "Al 0 -4.0022 -6.4493"], "supercell, in primitive vectors": [[2, -2, 1], [-2, -3, -1], [3, 2, -1]]}, "N between the sites": {"place in the crystal, Å": [0.0, 0.0, 0.0], "nearest atoms, from there": ["N 0 0 0", "Al 1.997 0 0", "Al -1.997 0 0", "Al 0 -1.997 0", "Al 0 1.997 0", "Zr 0 0 2.203", "Zr 0 0 -2.203", "Al 2.009 -2.009 2.196", "Al 2.009 -2.009 -2.196", "Al -2.009 -2.009 -2.196", "Al 2.009 2.009 2.196", "Al -2.009 2.009 2.196", "Al -2.009 -2.009 2.196", "Al 2.009 2.009 -2.196", "Al -2.009 2.009 -2.196", "Al -3.987 -2.008 0", "Al 3.987 -2.008 0", "Al 2.008 -3.987 0", "Al -2.008 -3.987 0", "Al -3.987 2.008 0", "Al 2.008 3.987 0", "Al 3.987 2.008 0", "Al -2.008 3.987 0"]}, "N bound to a vacancy on the Zr site": {"place in the crystal, Å": [-2.001, -2.001, -6.566], "nearest atoms, from there": ["N 0 0 -1.906", "Al 1.943 0 -1.947", "Al -1.943 0 -1.947", "Al 0 -1.943 -1.947", "Al 0 1.943 -1.947", "Al -1.949 -1.949 0.166", "Al 1.949 -1.949 0.166", "Al -1.949 1.949 0.166", "Al 1.949 1.949 0.166", "Al -2.022 0 2.251", "Al 2.022 0 2.251", "Al 0 -2.022 2.251", "Al 0 2.022 2.251", "Zr -3.998 0 0.009", "Zr 3.998 0 0.009", "Zr 0 -3.998 0.009", "Zr 0 3.998 0.009", "Zr 0 0 -4.213", "Al 0 0 4.343", "Al 1.999 3.975 -2.027", "Al 3.975 1.999 -2.027", "Al 3.975 -1.999 -2.027", "Al -1.999 3.975 -2.027", "Al 1.999 -3.975 -2.027", "Al -3.975 1.999 -2.027", "Al -1.999 -3.975 -2.027", "Al -3.975 -1.999 -2.027"]}, "N bound to a vacancy on the Al site 4c": {"place in the crystal, Å": [-2.001, 0.0, 0.0], "nearest atoms, from there": ["N 2.101 0 0", "Al 1.808 -1.909 0", "Al 1.808 1.909 0", "Al -1.9 -1.951 0", "Al -1.9 1.951 0", "Zr -1.997 0 -2.074", "Zr -1.997 0 2.074", "Zr 2.022 0 2.165", "Zr 2.022 0 -2.165", "Al -0.02 -1.983 -2.211", "Al -0.02 1.983 2.211", "Al -0.02 -1.983 2.211", "Al -0.02 1.983 -2.211", "Al -3.951 0 0", "Al -0.023 -4.024 0", "Al -0.023 4.024 0", "Al 4.041 0 0", "Al -0.029 0 4.344", "Al -0.029 0 -4.344", "Zr 1.991 -3.961 -2.037", "Zr 1.991 3.961 2.037", "Zr 1.991 -3.961 2.037", "Zr 1.991 3.961 -2.037", "Zr -2 -4.001 -2.046", "Zr -2 4.001 -2.046", "Zr -2 4.001 2.046", "Zr -2 -4.001 2.046"]}, "N in a hole 2.3 Å from a vacancy on the Al site 4d": {"place of the site that lost its atom, Å": [0.0, -2.001, -4.305], "nearest atoms, from there": ["N 0 0 -2.285", "Al 0 -1.888 -1.791", "Al 0 1.888 -1.791", "Al 1.994 0 2.049", "Al -1.994 0 2.049", "Al 2.081 -1.998 0.031", "Al -2.081 -1.998 0.031", "Al 2.081 1.998 0.031", "Al -2.081 1.998 0.031", "Zr 0 -2.008 2.231", "Zr 0 2.008 2.231", "Zr 2.155 0 -2.268", "Zr -2.155 0 -2.268", "Al 0 -4.007 0.025", "Al 0 4.007 0.025", "Al -4.05 0 0.001", "Al 4.05 0 0.001", "Al 0 0 4.264", "Al 0 0 -4.264", "Al 2.008 -3.997 2.143", "Al -2.008 -3.997 2.143", "Al 2.008 3.997 2.143", "Al -2.008 3.997 2.143", "Zr 1.991 -3.967 -2.255", "Zr -1.991 -3.967 -2.255", "Zr 1.991 3.967 -2.255", "Zr -1.991 3.967 -2.255"]}, "N bound to a vacancy on the Al site 4e": {"place in the crystal, Å": [-2.001, -2.001, -2.161], "nearest atoms, from there": ["N 2.114 0 -0.013", "Al 1.887 0 2.015", "Al 1.905 0 -2.056", "Zr -2.012 -2.031 0.118", "Zr -2.012 2.031 0.118", "Al -1.927 0 2.124", "Al -1.99 0 -2.09", "Zr 2.03 -2.119 0.099", "Zr 2.03 2.119 0.099", "Al -0.013 2.044 2.132", "Al -0.013 -2.044 2.132", "Al -0.022 -2.068 -2.135", "Al -0.022 2.068 -2.135", "Al -3.961 0 0.009", "Al -0.031 -4.029 0.006", "Al -0.031 4.029 0.006", "Al 4.057 0 -0.035", "Al -0.016 0 4.339", "Zr 0.013 0 -4.346", "Al -3.99 -2.001 2.153", "Al -3.99 2.001 2.153", "Al -3.999 -2.002 -2.135", "Al -3.999 2.002 -2.135", "Al 4.005 2.023 2.156", "Al 4.005 -2.023 2.156"]}}, "run_times": ["r²SCAN relaxation of the perfect crystal in our DFT code (8 atoms): 19 s on 8 vCPUs (AMD EPYC).", "r²SCAN relaxations from several starts, without symmetry, in our DFT code, 6 runs (72 to 73 atoms): 384 to 2,812 s each on 16 vCPUs (AMD EPYC, Intel Xeon).", "r²SCAN relaxation in our DFT code, 9 runs (200 to 201 atoms): 120 to 1,170 s each on 16 vCPUs (AMD EPYC, AMD EPYC 9755, Intel Xeon, Intel Xeon 6975P-C).", "r²SCAN search for lower electronic states in our DFT code, 5 runs (72 to 73 atoms): 169 to 442 s each on 16 vCPUs (AMD EPYC, Intel Xeon, Intel Xeon 6975P-C).", "PBEsol stresses of the perfect crystal, for its volume, in our DFT code (8 atoms): 44 s on 8 vCPUs (AMD EPYC).", "PBEsol search for lower electronic states in our DFT code, 5 runs (72 to 73 atoms): 82 to 313 s each on 16 vCPUs (AMD EPYC, Intel Xeon, Intel Xeon 6975P-C).", "RPBE stresses of the perfect crystal, for its volume, in our DFT code (8 atoms): 45 s on 8 vCPUs (AMD EPYC).", "RPBE search for lower electronic states in our DFT code, 5 runs (72 to 73 atoms): 87 to 353 s each on 16 vCPUs (AMD EPYC, Intel Xeon, Intel Xeon 6975P-C).", "r²SCAN residual resistivity in our DFT code, 14 runs (72 to 201 atoms): 74 to 887 s each on 16 vCPUs (AMD EPYC, Intel Xeon, Intel Xeon 6975P-C, Intel Xeon Platinum 8259CL, Intel Xeon Platinum 8375C).", "PBEsol residual resistivity in our DFT code, 5 runs (200 to 201 atoms): 235 to 423 s each on 16 vCPUs (AMD EPYC, AMD EPYC 9R45, Intel Xeon, Intel Xeon 6975P-C).", "RPBE residual resistivity in our DFT code, 5 runs (200 to 201 atoms): 266 to 544 s each on 16 vCPUs (AMD EPYC, Intel Xeon, Intel Xeon 6975P-C).", "LAK stresses of the perfect crystal, for its volume, in our DFT code (8 atoms): 39 s on 8 vCPUs (AMD EPYC).", "LAK residual resistivity in our DFT code, 5 runs (200 to 201 atoms): 324 to 1,012 s each on 16 vCPUs (AMD EPYC, Intel Xeon, Intel Xeon 6975P-C).", "r²SCAN single point on the perfect supercell in our DFT code, 2 runs (72 to 200 atoms): 9 to 32 s each on 16 vCPUs (AMD EPYC).", "PBEsol single point on the perfect supercell in our DFT code (200 atoms): 19 s on 16 vCPUs (AMD EPYC).", "RPBE single point on the perfect supercell in our DFT code (200 atoms): 23 s on 16 vCPUs (AMD EPYC).", "r²SCAN stresses of the perfect crystal, for its volume, in our DFT code (8 atoms): 35 s on 8 vCPUs (AMD EPYC)."]}